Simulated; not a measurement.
{"formula": "Cs3YTh2Te6", "space_group": "C2/m", "property": "electric field gradients and quadrupole couplings", "method": {"name": "r²SCAN+rVV10", "program": "dft", "known_error": "In our tests on 74 crystals, 83 quadrupole couplings of various elements lay typically 10% from the measured ones, and within 25% four times in five, though small ones can be far off."}, "notes": ["The gradients are for atoms at rest. Vzz is the tensor's principal value of largest size. A coupling is the size of eQVzz/h, for the isotope's tabulated quadrupole moment Q (Stone, IAEA, INDC(NDS)-0833, 2021). A site's number counts its element's sites in the structure's order.", "Spin–orbit coupling is left out, which can move the gradients at and beside Th and Te. In our tests it moved some heavy elements' by next to nothing, and Bi's in Bi₂Se₃ by over half."], "caution": "Some of these results are doubtful; see the notes after them.", "structure": {"cell": {"a": 7.788, "b": 13.479, "c": 9.366, "beta": 106.08}, "sites": [["Cs", "2a", 0, 0, 0], ["Cs", "4g", 0, 0.3311, 0], ["Y", "2d", 0, 0.5, 0.5], ["Th", "4h", 0, 0.1661, 0.5], ["Te", "4i", 0.239, 0, 0.7001], ["Te", "8j", 0.2303, 0.3358, 0.6987]], "relaxed_in": "r²SCAN+rVV10", "starting_structure": "a calculated one from the Alexandria database"}, "values": {"sites": {"Cs1": {"Vzz_1e21_V_per_m2": -10.1, "asymmetry": 0.03, "Vzz_axis": "at 43° to its shortest bond (to Te)", "isotope": "133Cs", "quadrupole_coupling_size_MHz": 0.836, "highest_NQR_line_MHz": 0.179}, "Cs2": {"Vzz_1e21_V_per_m2": -10.1, "asymmetry": 0.02, "Vzz_axis": "at 43° to its shortest bond (to Te)", "isotope": "133Cs", "quadrupole_coupling_size_MHz": 0.836, "highest_NQR_line_MHz": 0.179}, "Y": {"Vzz_1e21_V_per_m2": -0.67, "asymmetry": 0.06}, "Th": {"Vzz_1e21_V_per_m2": null}, "Te1": {"Vzz_1e21_V_per_m2": 2.72, "asymmetry": 0.18}, "Te2": {"Vzz_1e21_V_per_m2": 2.62, "asymmetry": 0.08}}}, "ground_state": {"method": "r²SCAN+rVV10", "program": "dft", "energy_above_hull_meV_per_atom": 22, "magnetic_order": "none"}, "notes_on_the_results": {"notes": ["In 10²¹ V/m², Vzz comes out as −0.19 (asymmetry 0.89) at Th. That isn't given as a value, since it changes much with the k-points.", "At Y, Te1 and Te2, a coarser mesh of k-points may change the gradient by up to a quarter, or by 0.04 × 10²¹ V/m² where it is small.", "Where the asymmetry is near 1, Vzz's sign and axis say little."]}, "run_times": {"this_property": ["r²SCAN+rVV10 single point with electric field gradients, 2 runs (12 atoms): 16 s (192 k-points) and 42 s (384 k-points) on 16 vCPUs."]}}